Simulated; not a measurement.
{"formula": "CrMoO4", "space_group": "I4_1md", "property": "band gap", "method": {"name": "HSE06, without phonons or spin–orbit coupling", "program": "dft", "known_error": "In our tests on 44 magnetic insulators of 3d metals, HSE06 missed the measured gap, mostly an edge of absorption, by 0.7 eV on average, and was usually too wide."}, "notes": ["The least direct gap is taken within one spin.", "HSE06's band edges were sought on its k-mesh, at points where the ground state's bands lie at or near their edges, and where its own levels pointed to a narrower gap. So a place that symmetry doesn't fix is usually taken from those bands, and is only rough.", "An atomic sphere holds only a third to three quarters of a 4d or 5d ion's spin.", "Coordinates of k are in the reciprocal axes of the conventional cell.", "The remaining notes are on the crystal's structure and ground state.", "The gap in r²SCAN+U may be too narrow, but a U on Mo or W can also open a gap in a crystal that is really a metal.", "r²SCAN+U can choose the wrong magnetic order, or give one to a crystal that really has none."], "caution": "Some of these results are doubtful; see the notes after them.", "values": {"band_gap_eV": 1.61, "gap_type": "indirect", "valence_top_at": "zone-boundary point k = (0.5, 0.5, 0.5)", "conduction_bottom_at": "near k = (0.19, 0.19, 0)", "least_direct_gap_eV": 1.84, "least_direct_gap_at": "zone-boundary point k = (0.5, 0, 0.5)", "sizes_of_the_largest_moments_within_atomic_spheres_μB": {"Cr": 2.46, "Mo": 0.6}}, "structure": {"cell": {"a": 6.424, "c": 6.166}, "sites": [["Cr", "4a", 0, 0, 0], ["Mo", "4a", 0, 0, 0.485], ["O", "8b", 0, 0.193, 0.2477], ["O", "8b", 0, 0.2039, 0.7603]], "relaxed_in": "r²SCAN+U (U = 1 eV on Cr and 2.7 eV on Mo)", "starting_structure": "a calculated one from the Alexandria database"}, "ground_state": {"method": "r²SCAN+U", "program": "dft", "energy_above_hull_meV_per_atom": 0, "band_gap_eV": 0.96, "magnetic_order": "ferromagnetic"}, "notes_on_the_results": {"notes": ["Both edges belong to the majority spin.", "HSE06 can hold up moments and open a false gap in a compound of a 4d or 5d metal that is really a metal, as many ruthenates and molybdates are."]}, "run_times": {"this_property": ["HSE06 single point with band energies (12 atoms, 4×4×4 k-mesh, bands at 4 k-points, spin-polarised): 42 s on 16 vCPUs (AMD EPYC)."]}}